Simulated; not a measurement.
{"formula": "Cr2AlC", "space_group": "P6_3/mmc", "property": "sound speeds, the Debye temperature, and rough estimates of the thermal conductivity", "method": {"name": "Christoffel's equation for sound, starting from the crystal as relaxed in r²SCAN+D3", "program": "dft", "run_in": "r²SCAN+D3", "by_quantity": ["Debye temperature, longitudinal speed of sound, transverse speed of sound: r²SCAN+D3, from the elastic constants"], "in_general": "The elastic constants, from strained cells in the ground state's own method, give the speeds and the Debye temperature. Cahill's model gives the conductivity of a glass, and Slack's formula a rough one for the crystal, with no scattering calculated and the anharmonicity guessed from Poisson's ratio. In our test on 51 measured crystals, with r²SCAN's elastic constants, Slack's was typically off by a factor of 2.6, either way. The ground state's own program gives the stresses. Our own scripts fit the elastic constants to them, and apply the published formulas."}, "structure": {"cell": {"a": 2.837, "c": 12.734}, "sites": [["Cr", "4f", "1/3", "2/3", 0.5861], ["Al", "2c", "1/3", "2/3", 0.25], ["C", "2a", 0, 0, 0]], "relaxed_in": "r²SCAN+D3", "starting_structure": "a calculated one from the Materials Project"}, "values": {"longitudinal_sound_speed_of_a_polycrystal_in_km/s": 8.18, "shear_sound_speed_of_a_polycrystal_in_km/s": 5.1, "Debye_mean_of_the_sound_speeds_in_km/s": 5.62, "highest_sound_speed_in_any_direction_in_km/s": 8.21, "lowest_sound_speed_in_any_direction_in_km/s": 5.04, "acoustic_impedance_of_a_polycrystal_in_MRayl": 43.8, "Debye_temperature_from_the_elastic_constants_in_K": 750, "least_lattice_thermal_conductivity_at_300_K_by_Cahill's_model_in_W/(m_K)": 1.5, "lattice_thermal_conductivity_at_300_K_by_Slack's_formula_in_W/(m_K)": null}, "notes_on_the_results": {"notes": ["Sound, from the elastic constants by the DFT code's r²SCAN+D3: in a polycrystal 8.18 km/s lengthwise and 5.10 in shear, from a bulk modulus of 173 GPa, a shear modulus of 139 GPa and a density of 5.35 g/cm³. Its acoustic impedance is 43.8 MRayl.", "The three waves' speeds in km/s are 8.18, 5.22 and 5.04 along a; 8.21, 5.04 and 5.04 along c. Over all directions they range from 5.04 to 8.21.", "Debye temperature: 750 K, from a mean speed of 5.62 km/s, which is over the single crystal's directions and weights the slowest waves most.", "Cahill's model gives 1.50 W/(m K) at 300 K for the conductivity that its lattice would have as a glass, which is roughly the least that it could have.", "In r²SCAN+D3 it is a metal, whose electrons carry and scatter heat, so Slack's estimate is left out."]}, "run_times": {"this_calculation": ["r²SCAN+D3 relaxation in a fixed cell for the elastic constants, 7 runs (16 atoms, 2,016 k-points, spin-polarised): from 4.1 min (4 steps) to 11 min (5 steps) on 16 vCPUs, summing to 45 min."]}}